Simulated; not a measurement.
{"formula": "CaLa2Mg", "space_group": "P4mm", "property": "magnetic ground state among collinear orders", "method": {"name": "r²SCAN", "program": "dft", "known_error": "On metals with no moment on V to Ni or in an f shell in our tests, it told rightly whether a magnet has a net moment or is an antiferromagnet in 4 of 7, gave moments to 7 of 18 that have no magnetic order, and made weak magnets' moments several times too large. Its competing phases and elements may have used any of our builds. Put on one zero, their energies agreed within 0.13 meV per atom in nine of ten, but about one magnetic run in fifty ended in another state."}, "notes": ["The moments are spins alone, and a site's is that within a sphere whose radius is about 0.4 of its atom's shortest bond.", "A label such as La1 counts that element's sites, in the structure's order."], "caution": "Some of these results are doubtful; see the notes after them.", "structure": {"cell": {"a": 3.806, "c": 9.839}, "sites": [["Ca", "1a", 0, 0, 0], ["La", "1a", 0, 0, 0.4452], ["La", "1b", 0.5, 0.5, 0.7027], ["Mg", "1b", 0.5, 0.5, 0.2193]], "relaxed_in": "r²SCAN", "starting_structure": "a calculated one from the Alexandria database"}, "values": {"magnetic_order": "antiferromagnetic", "kind_of_order_is_decided_in_this_method": true, "net_moment_μB_per_formula_unit": 0.0, "site_moments_μB": {"Ca": [0.04, -0.04], "La1": [0.07, -0.07], "La2": [0.06, -0.06]}}, "ground_state": {"method": "r²SCAN", "program": "dft", "energy_above_hull_meV_per_atom": 43}, "notes_on_the_results": {"notes": ["By their coarse meshes of k-points, the list's energies can be several meV off.", "Spins are opposed in half of the La1–La2 pairs at 3.70 Å and in half of the La1–La1 pairs at 3.81 Å. The spins form alternating (102) layers, 3.0 Å apart. DFT often gives a metal weak moments that the real one lacks, so this one's may not be real.", "This is the lowest state found from seven collinear starts. The list's distances and energies, per La, are from rougher runs with fewer k-points, on the structure relaxed from parallel spins. With the two compared states relaxed and with the full k-points, this state lies 6.9 meV per La below parallel spins."]}}